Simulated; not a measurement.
{"formula": "CeYbS3", "space_group": "Cmcm", "property": "altermagnetism and spin splitting", "method": {"name": "r²SCAN", "program": "dft", "known_error": "Its classing of a given order agreed with a second analysis for all 137 antiferromagnets in our tests, so it is as sure as the calculated order and structure."}, "notes": ["In the calculated order, spins are opposed in all of the Ce–Ce pairs at 3.90 Å and in all of the Yb–Yb pairs at 3.90 Å. The real crystal's pattern can be another.", "The values leave out spin–orbit coupling.", "The remaining notes are on the crystal's structure and ground state.", "r²SCAN leaves the 4f electron of trivalent Ce at the Fermi level, which can make an insulator a metal. A partly filled 4f shell has several states in r²SCAN, and a calculation can end in one that is up to 0.1 eV per atom above the lowest. r²SCAN binds trivalent Yb too weakly, by about 0.6 eV for each Yb atom beyond its usual error, and divalent YbCl₂ by 0.4, in our tests against measurement. It also puts Yb's filled 4f levels too high, which narrows the gap of a compound of divalent Yb or closes it.", "r²SCAN can give a metal moments that are too large, or that the real one lacks, and can choose the wrong order."], "caution": "The crystal's structure or ground state is in some doubt; see the notes after the results.", "structure": {"cell": {"a": 3.898, "b": 12.758, "c": 9.374}, "sites": [["Ce", "4c", 0, 0.2516, 0.25], ["Yb", "4a", 0, 0, 0], ["S", "4c", 0, 0.9049, 0.25], ["S", "8f", 0, 0.3565, 0.566]], "relaxed_in": "r²SCAN", "starting_structure": "a calculated one from the Materials Project"}, "values": {"is_altermagnet": false, "largest_spin_moment_within_a_sphere_μB": 0.7}, "ground_state": {"method": "r²SCAN", "program": "dft", "energy_above_hull_meV_per_atom": 0, "magnetic_order": "antiferromagnetic"}, "notes_on_the_results": {"notes": ["It isn't an altermagnet, since a translation takes one spin's atoms to the other's, which makes the two spins' bands the same at every k-point. None of the orders that were searched is one.", "The remaining notes are on the crystal's structure and ground state.", "With an open 4f shell on Yb, the crystal may really have a gap: in our tests r²SCAN left none in NaYbS₂, to which HSE06 gave 2.2 eV."]}}